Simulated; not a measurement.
{"formula": "CuScOS", "space_group": "P4/nmm", "property": "lattice thermal conductivity", "of": {"temperature_K": 600}, "method": {"name": "the phonons' Boltzmann equation with three-phonon, four-phonon and isotope scattering, and wave-like tunnelling between branches, on forces from r²SCAN", "program": "The DFT code, phono3py 4.13 and FourPhonon 1.3, with our own scripts for the force constants", "known_error": "In our tests near 300 K, some in PBEsol, crystals that were too anharmonic for this method or had imaginary modes came out at 0.3 to 4 times the measured value."}, "notes": ["The crystal is taken as perfectly ordered, and any mixing of its elements on one kind of site, as in a solid solution, would usually lower the conductivity, and greatly if their masses differ widely.", "Wavevectors q are in the reciprocal axes of the conventional cell.", "The remaining notes are on the crystal's structure and ground state.", "r²SCAN puts Cu's and Ag's filled d levels too high, so such a compound's gap is typically 0.6 to 1.1 eV too narrow, and can close."], "caution": "Some of these results are doubtful; see the notes after them.", "structure": {"origin_choice": 2, "cell": {"a": 3.625, "c": 8.269}, "sites": [["Cu", "2a", 0.75, 0.25, 0], ["Sc", "2c", 0.25, 0.25, 0.3764], ["O", "2b", 0.75, 0.25, 0.5], ["S", "2c", 0.25, 0.25, 0.8123]], "relaxed_in": "r²SCAN", "starting_structure": "a calculated one from the Open Quantum Materials Database"}, "values": {"conductivity_W_per_m_K": null}, "ground_state": {"method": "r²SCAN", "program": "dft", "energy_above_hull_meV_per_atom": 82, "magnetic_order": "none"}, "notes_on_the_results": {"notes": ["The conductivity isn't settled, since at 600 K the calculated widths of its phonons are on average 30.2% of their frequencies, counting none as over 100%, and we trust this perturbation theory only up to 8%. The fitted force constants give no imaginary phonon.", "The solution itself came to 1.67 W/(m K), as a mean over directions. That and the figures below may be far off, and count as no values. In our tests, crystals that were too anharmonic mostly came out at 0.4 to 0.9 times their measured conductivities, but CuI at 4 times. The force constants were fitted to the forces in 90 randomly displaced supercells, with Born charges found by perturbation theory with r²SCAN.", "By direction, the solution came to 2.20 W/(m K) in the plane of a and b, and 0.62 along c.", "The heat capacity is 2.92 MJ/(m³ K). In displacements as large as classical thermal motion's, the cubic forces are 25% of the harmonic ones. The strongest bonds set that figure, which says little of a loosely held atom. Over all the modes, most of which carry little heat, the phonons' widths are on average 30.2% of their frequencies. Four-phonon collisions make 22% of the scattering of those that carry the heat.", "Half of the heat is carried by phonons below 403 cm⁻¹, and nine tenths below 551, in a spectrum that reaches 667. Half is carried by free paths of over 1.2 nm, in modes that hold 6.3% of the heat capacity. Half is carried by phonons that are faster than 3.6 km/s, and half by those that live longer than 0.28 ps. These medians follow whichever modes still carry the heat, so more scattering can raise them. Those figures are of the mean over directions. In the worst one, half of the heat is carried by modes that hold 0.11% of the heat capacity, and the carriers' velocities have a median component that way of 3.1 km/s, and their lifetimes a median of 1.7 ps. In the best, those are 5.2%, 3.1 km/s and 0.28 ps.", "By frequency, in steps of 100 cm⁻¹ from zero, the shares of the heat are 19, 11, 5, 15, 32 and 14%, with 4% above 600. By branch, counted from the lowest at each wavevector, the first 6 carry 3, 5, 3, 4, 6 and 3%, and the other 18 together 76%.", "These are the 8 modes with the largest shares of the heat on this mesh of 1,183 wavevectors, each with its number of equivalent wavevectors, its frequency, speed and lifetime, and their joint share: branch 5 at q = (0, 0, 1/7), ×2, 32 cm⁻¹, 5.4 km/s, 7.2 ps, 1.7%; branch 2 at q = (2/13, 1/13, 1/7), ×16, 39 cm⁻¹, 3.0 km/s, 1.7 ps, 0.8%; branch 2 at q = (1/13, 0, 1/7), ×8, 28 cm⁻¹, 3.2 km/s, 2.1 ps, 0.7%; branch 2 at q = (1/13, 1/13, 1/7), ×8, 30 cm⁻¹, 3.5 km/s, 1.9 ps, 0.7%; branch 1 at q = (1/13, 0, 0), ×4, 10 cm⁻¹, 1.9 km/s, 8.3 ps, 0.6%; branch 22 at q = (4/13, 3/13, 3/7), ×16, 478 cm⁻¹, 6.0 km/s, 0.34 ps, 0.6%; branch 22 at q = (4/13, 3/13, 2/7), ×16, 479 cm⁻¹, 6.0 km/s, 0.34 ps, 0.6%; branch 22 at q = (6/13, 2/13, 1/7), ×16, 465 cm⁻¹, 6.2 km/s, 0.33 ps, 0.6%. The modes nearest Γ also stand for the longer waves that the mesh misses, so their shares, and those of the lowest frequencies, depend on the mesh. The four-phonon rates are sampled at random, so the lifetime and share of a mode that is scattered mostly that way can be far off.", "It would be 27% higher without four-phonon scattering, the same with one isotope of each element, and 3% lower by relaxation times, which treat every collision as resisting the flow. Tunnelling between modes gives 28% of it, or 0.46 W/(m K), which is left out of the shares of the heat above. In grains of 100 nm, whose walls scatter every phonon, it is 1.65 W/(m K), or 99% as much. That includes 0.46 W/(m K) of tunnelling, which was calculated again with the walls' scattering added to the modes' widths. Of the heat in those grains, tunnelling aside, half is carried below 405 cm⁻¹ and nine tenths below 552, and the lowest three branches carry 11%. With tunnelling, the conductivity within such a grain is 2.18 W/(m K) along a, 2.18 along b and 0.59 along c. Tunnelling isn't calculated again for the mean values without four-phonon scattering and with one isotope of each element, but is held at 0.46 W/(m K).", "By the fitted force constants, the lowest optical mode at Γ is 33 cm⁻¹, moving the atoms mostly perpendicular to c, with 47% of its kinetic energy on Sc, 35% on Cu and 12% on O; and the lowest mode of the waves that double the cell, at Z, is 22 cm⁻¹, moving the atoms mostly perpendicular to c, with 76% of its kinetic energy on Cu and 24% on S. Under 40 cm⁻¹ the fit can be off by tens of cm⁻¹, and can hide a weak instability. A mode can be low because its atoms are heavy, so these shares needn't show which atom is held most loosely.", "At 600 K its phonons are strongly damped. Heat then also shifts their frequencies, which is left out, and can change the value by a third or more.", "A separate calculation of its harmonic spectrum, by frozen waves, found no imaginary mode at its own wavevectors."]}, "run_times": {"this_property": ["Drawing of randomly displaced supercells: 1 s on 4 vCPUs (AMD EPYC).", "r²SCAN single point, 82 runs: from 13 s (24 atoms, 20 k-points) to 71 s (32 atoms, 16 k-points) on 4 vCPUs, summing to 47 min.", "r²SCAN single point, 12 runs: from 10 s (24 atoms, 45 k-points) to 27 s (40 atoms, 42 k-points) on 16 vCPUs, summing to 3.5 min.", "r²SCAN DFPT permittivity and Born charges with their ground state (8 atoms, 128 k-points, 432-point k-mesh for the density and further k-points of its own for the field's response): 78 s on 4 vCPUs (Intel Xeon).", "phono3py and FourPhonon, phonon Boltzmann transport with three-phonon scattering and randomly sampled four-phonon processes, after a fit of force constants to given forces (8 atoms, 1,183 three-phonon q-points): 3.0 min on 16 vCPUs (AMD EPYC).", "Together these used 5.0 vCPU-hours."]}}